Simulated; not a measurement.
{"formula": "CeNi5Si2", "space_group": "Immm", "property": "Bader charges", "method": {"name": "r²SCAN, with Bader's analysis of the density", "program": "our DFT code", "known_error": "In our tests on over 100 crystals, our DFT code's and VASP's mean charges of an element differed by 0.01 e in the median, and by about 0.3 e at most, in perchlorates, where our DFT code's match a calculation with all the electrons."}, "notes": ["A Bader charge is not an oxidation state: in a salt it's usually smaller, and in an alloy it also counts how the atoms share the space.", "Our own script averages the atoms' charges, and gives any maximum of the density on a bond between two like atoms of a non-metal or metalloid to those atoms.", "Electrons between the atoms, as in an electride, count as an atom's unless the density has a maximum there.", "The remaining notes are on the crystal's structure and ground state.", "r²SCAN leaves the 4f electron of trivalent Ce at the Fermi level, which can make an insulator a metal. A partly filled 4f shell has several states in r²SCAN, and a calculation can end in one that is up to 0.1 eV per atom above the lowest.", "r²SCAN can give a metal moments that are too large, or that the real one lacks, and can choose the wrong order."], "structure": {"cell": {"a": 3.643, "b": 6.484, "c": 9.129}, "sites": [["Ce", "2a", 0, 0, 0], ["Ni", "2d", 0.5, 0, 0.5], ["Ni", "8l", 0, 0.1876, 0.3509], ["Si", "4j", 0.5, 0, 0.2585]], "relaxed_in": "r²SCAN", "starting_structure": "a calculated one from the Alexandria database"}, "values": {"mean_charges_e": {"Ce": 1.5, "Ni": -0.39, "Si": 0.23}, "mean_basin_volumes_Å3": {"Ce": 18.6, "Ni": 13.0, "Si": 12.2}}, "ground_state": {"method": "r²SCAN", "program": "our DFT code", "energy_above_hull_meV_per_atom": 59, "magnetic_order": "antiferromagnetic"}, "run_times": {"this_property": ["Our DFT code, r²SCAN single point with Bader charges (16 atoms, 576 k-points, spin-polarised): 2.8 min on 16 vCPUs (Intel Xeon)."]}}